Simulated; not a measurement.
{"formula": "In2Ga", "space_group": "I4/mcm", "property": "orbital make-up of the electronic states", "method": {"name": "r²SCAN, with Löwdin's projections of the states", "program": "our DFT code", "known_error": "In our tests on 61 crystals, our DFT code and VASP agreed within 0.05 eV on a centre and 1 point on a share nine times in ten, but another choice of orbitals often changes a share by 10 to 60% of itself, and typically moves a centre by 0.1 eV, or by 0.3 for an early metal's d and 0.7 for a metal's p."}, "notes": ["Our DFT code projects the states on free atoms' orbitals, made orthogonal by Löwdin's method, and our own script averages over energy, so counts and shares are approximate.", "A shell's centre is the mean energy of the middle 80% of its filled states, over all its element's atoms, and its marks are the means around their 10% and 90% points. Its count includes its share of the bonds, so a formally empty shell has one too.", "Energies are from the Fermi level, and states are counted down to −17 eV. A shell may have gaps between its marks, so its centre is a mean and needn't be a level. Weight in a distant band can pull a mark far out, and the centre too.", "Densities of states are of both spins, and are converged to about 5%, except beside narrow peaks and in dips. Those at the Fermi level are averaged over about 0.1 eV, so beside a steep edge they take in its tail.", "The rest of the states lies in shells that aren't named, such as most elements' outer s, or in no orbital, as between the atoms.", "These states are calculated without spin–orbit coupling, which would split In 5p."], "values": {"filled_shells": {"In 5s": {"electrons_per_atom": 1.3, "centre_eV": -4.41, "lower_mark_eV": -8.4, "upper_mark_eV": -1.0}, "In 5p": {"electrons_per_atom": 1.6, "centre_eV": -3.72, "lower_mark_eV": -8.6, "upper_mark_eV": -0.6}, "Ga 4s": {"electrons_per_atom": 1.2, "centre_eV": -5.6, "lower_mark_eV": -9.6, "upper_mark_eV": -1.2}, "Ga 4p": {"electrons_per_atom": 2.0, "centre_eV": -3.95, "lower_mark_eV": -8.1, "upper_mark_eV": -0.7}}, "states_at_the_fermi_level_per_eV_per_atom": 0.39, "mean_states_per_eV_per_atom_in_ranges_from_the_fermi_level": {"−1.5 to 0 eV": 0.41, "−0.3 to 0 eV": 0.4, "0 to 0.3 eV": 0.4, "0 to 1.5 eV": 0.43}, "shares_at_the_fermi_level_percent": {"In 5p": 45, "Ga 4p": 23, "In 5s": 21, "Ga 4s": 9, "the rest": 2}, "states_at_the_fermi_level_per_eV_per_atom_of_its_element": {"In 5s": 0.12, "In 5p": 0.26, "Ga 4s": 0.1, "Ga 4p": 0.26}}, "structure": {"cell": {"a": 7.127, "c": 5.623}, "sites": [["In", "8h", 0.154, 0.654, 0], ["Ga", "4a", 0, 0, 0.25]], "relaxed_in": "r²SCAN", "starting_structure": "a calculated one from the Alexandria database"}, "ground_state": {"method": "r²SCAN", "program": "our DFT code", "energy_above_hull_meV_per_atom": 54, "magnetic_order": "none"}, "notes_on_the_results": {"notes": ["Within 1.5 eV of the Fermi level the density of states, per eV and atom and averaged over about 0.1 eV, is highest (0.48) at the upper end of that range. Within 1.5 eV of the Fermi level it is lowest (0.37) at −1.15 eV."]}, "run_times": {"this_property": ["Our DFT code, r²SCAN single point with density of states (6 atoms, 8×8×8 k-mesh, 15×15×15 k-mesh for the density of states): 12 s on 16 vCPUs (AMD EPYC)."]}}